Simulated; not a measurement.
{"formula": "Ba2Ge2Te5", "space_group": "Pna2_1", "property": "point defect", "of": {"defect": "Br on Te's site", "site": ["Te", "4a", 0.0811, 0.7013, 0.5549]}, "method": {"name": "r²SCAN+rVV10 supercell at one k-point, searched from several starting structures in PBEsol, corrected for its size, and set against HSE06's band edges", "program": "VASP 6.6.1, with our DFT code for the band edges and the permittivity, and pydefect 0.10.1 for the correction"}, "notes": ["Br₂ is taken as no richer than at 1000 K and 1 bar, and all else is at 0 K.", "The remaining notes are on the crystal's structure and ground state.", "Without spin–orbit coupling, a narrow gap in r²SCAN+rVV10 of a compound of Sb, Te, Hg or Tl can be too wide as well as too narrow."], "caution": "Some of these results are doubtful; see the notes after them.", "values": {"host_band_gap_eV": 1.35, "stable_charges": [1, 0, -1], "transition_levels": [{"charges": "+1/0", "above_valence_band_eV": 1.09, "below_conduction_band_eV": 0.26}, {"charges": "0/-1", "above_valence_band_eV": 1.13, "below_conduction_band_eV": 0.22}], "formation_energy_with_fermi_level_at_valence_band_top_eV": {"+1": 0.04, "0": 1.12, "-1": 2.25}, "formation_energy_with_fermi_level_in_mid_gap_eV": 0.71, "growth_for_these_energies": {"favours_the_defect": "most", "chemical_potentials_from_elements_at_0_K_eV": {"Br": -1.7, "Te": -0.14}, "in_equilibrium_with": ["elemental Ge", "solid BaBr₂ from the Materials Project", "solid GeTe from Alexandria"]}, "unpaired_electrons": {"+1": 0, "0": 1, "-1": 0}, "capture_of_a_carrier": {"charge_before": 0, "captures": "hole", "zero_phonon_line_eV": 1.09, "relaxation_energy_eV": 0.33, "mean_phonon_energy_meV": 12, "huang_rhys_factor": 26.9, "classical_barrier_to_nonradiative_capture_eV": 0.43, "emission_peak_if_radiative_eV": 0.75, "emission_width_at_300_K_eV": 0.31}}, "structure": {"cell": {"a": 13.426, "b": 9.211, "c": 9.993}, "sites": [["Ba", "4a", 0.1658, 0.1044, 0], ["Ba", "4a", 0.181, 0.0613, 0.4829], ["Ge", "4a", 0.0223, 0.3213, 0.6901], ["Ge", "4a", 0.0634, 0.5246, 0.3563], ["Te", "4a", 0.0044, 0.9545, 0.2382], ["Te", "4a", 0.0551, 0.6774, 0.9483], ["Te", "4a", 0.0811, 0.7013, 0.5549], ["Te", "4a", 0.2116, 0.3766, 0.2624], ["Te", "4a", 0.2151, 0.3441, 0.7178]], "relaxed_in": "r²SCAN+rVV10", "starting_structure": "a calculated one from the Materials Project"}, "ground_state": {"method": "r²SCAN+rVV10", "program": "our DFT code", "energy_above_hull_meV_per_atom": 0, "magnetic_order": "none"}, "notes_on_the_results": {"notes": ["Charges from +1 to −1 were calculated, in a supercell of 72 atoms whose images lie 13.6 Å apart. There, at one mean-value k-point, away from Γ, VASP relaxed 13 defect structures with PBEsol, and then, with r²SCAN+rVV10, the best at each charge that the defect held. A relaxation stops, often at its first step in the second functional, once it is predicted to gain under 4 meV more in the first or 8 meV in the second, and that gain is counted. One that runs out of steps may have up to 50 meV left. The size correction (after Kumagai and Oba) uses a static permittivity of 13.5 to 14.6 by axis. Of three sites it is on the one that is lowest at a charge of +1, by 0.22 and 0.71 eV in PBEsol. Its other charges were started only there, and on another site its levels may differ. Of the five sites that Te has, only three were calculated.", "Aligned by the mean electrostatic potential, HSE06's valence-band top lies 0.24 eV below r²SCAN+rVV10's, and its conduction-band bottom 0.14 eV above r²SCAN+rVV10's, whose gap is 0.96 eV with the supercell's settings. These values leave out spin–orbit coupling, which narrows the ground state's gap by 0.04 eV. Unless it is said below, a deep level stays put while those edges move, so its depth changes by that edge's shift.", "At a charge of +1, it has 3 Ba at 3.30 to 3.83 Å, 3 Ge at 3.77 to 4.00 Å and 3 Te at 3.83 to 3.98 Å, where Te had 3 Ge at 2.58 to 3.91 Å, 1 Ba at 3.81 Å and 2 Te at 3.83 Å, and lies 0.3 Å off the site, and one Ge atom has moved 1.3 Å away from the defect's site. At a charge of 0, with one unpaired electron and 71% of the atoms' spin on four Te and two Ge, it has 3 Ba at 3.30 to 3.79 Å, 2 Ge at 3.52 to 3.89 Å and 3 Te at 3.82 to 3.99 Å, where Te had 1 Ge at 2.58 Å, 1 Ba at 3.81 Å and 3 Te at 3.83 to 4.06 Å, and lies 0.3 Å off the site, and one Ge atom has moved 1.4 Å away from the defect's site. At a charge of −1, it has 3 Ba at 3.31 to 3.80 Å, 1 Ge at 3.38 Å and 3 Te at 3.71 to 4.01 Å, where Te had 1 Ge at 2.58 Å, 1 Ba at 3.81 Å and 3 Te at 3.83 to 3.95 Å (of which 1 Ge is now 4.11 Å away), and lies 0.3 Å off the site, and one Ge atom has moved 1.5 Å away from the defect's site.", "At a charge of 0 the defect can capture a hole from the valence-band top, which frees 1.09 eV. The atoms then move, by 5.5 amu^½ Å in mass-weighted distance, and give 0.33 eV to phonons, so the emission peaks at 0.75 eV. Of that relaxation, 0.05 eV is the correction for the cell's size, mostly for the ions' polarisation beyond it. The motion and its forces are only those within the cell. By the forces that set off that motion, the phonons' mean energy is 12 meV, and so the Huang–Rhys factor is 27. That makes the band 0.15 eV wide at half its height in the cold, and 0.31 eV at 300 K. The two states' parabolas cross 0.43 eV up, which is the classical barrier to capture without light. Any error in HSE06's gap passes into these energies. Stiff modes rule the phonons' mean energy, so the Huang–Rhys factor is a lower bound. In our tests in GaN, this method's emission peaks were 0.15 to 0.9 eV too low.", "The charge 0 is stable by only 0.02 eV, which is within this method's error, so it may not be stable at all. Only the nearest neighbours are listed, so longer bonds may be left out."], "on_the_method": {"known_error": "Twenty donors' levels were 0.15 eV from measured ones on average, but the seven deeper than 0.1 eV were 0.4 off and the worst 1.4; formation energies were 0.5 eV off for Schottky and Frenkel pairs, nearly all in halides, and a like calculation of neutral oxygen vacancies was 0.8 eV off."}}, "run_times": {"this_property": ["Our DFT code, r²SCAN single point (36 atoms, 8 k-points): 46 s on 4 vCPUs (AMD EPYC).", "Our DFT code, r²SCAN single point (36 atoms, 36 k-points): 34 s on 16 vCPUs (AMD EPYC).", "Our DFT code, r²SCAN single point with band energies, 4 runs (36 atoms, 8 k-points): from 39 s (bands at 14 k-points) to 1.8 min (bands at 53 k-points) on 16 vCPUs (AMD EPYC), summing to 4.3 min.", "Our DFT code, HSE06 single point with band energies (36 atoms, 4 k-points, bands at 3 k-points): 6.3 min on 32 vCPUs (Intel Xeon).", "Our DFT code, r²SCAN single point with band energies (36 atoms, 24 k-points, bands at 4 k-points): 44 s on 16 vCPUs (Intel Xeon).", "Our DFT code, r²SCAN DFPT Γ-point phonons, permittivity and Born charges with their ground state (36 atoms, 24 k-points, further k-points of its own for the field's response): 23 min on 16 vCPUs (Intel Xeon).", "pydefect, finite-size charge corrections, 14 runs: 2 to 3 s each on 4 vCPUs (AMD EPYC), summing to 35 s.", "Its runs, timed or not, include those on the perfect crystal, and any on an element, but not those behind its hull of competing phases."]}}